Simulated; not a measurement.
{"formula": "Zr2FePt3Si4", "space_group": "P-4m2", "property": "magnetic ground state among collinear orders", "method": {"name": "r²SCAN", "program": "dft", "known_error": "On metals of V to Ni other than oxides and halides in our tests, it told rightly whether a magnet has a net moment or is an antiferromagnet in 82 of 96, made strong magnets' net moments 14% too large on average, and gave moments to 13 of 22 that have no magnetic order. Its competing phases and elements may have used any of our builds. Put on one zero, their energies agreed within 0.13 meV per atom in nine of ten, but about one magnetic run in fifty ended in another state."}, "notes": ["The moments are spins alone, and a site's is that within a sphere whose radius is about 0.4 of its atom's shortest bond.", "The values with spin–orbit coupling rest on a further run, with no atom moved and the spins started along c. All the others leave it out.", "Moments that are too large can reverse the polarisation's sign, as they do in iron.", "r²SCAN puts the magnetic metals Cr, Fe and Co too low in energy beside many of their compounds, so one that has been made can seem unstable, most of all where that element is among its competing phases.", "In our tests r²SCAN made most magnetic metals' net moments too large, a few by over half. A weak moment can be several times too large, and even a large one may not be real."], "caution": "Some of these results are doubtful; see the notes after them.", "structure": {"cell": {"a": 3.825, "c": 10.665}, "sites": [["Zr", "2g", 0, 0.5, 0.2186], ["Fe", "1a", 0, 0, 0], ["Pt", "1b", 0.5, 0.5, 0], ["Pt", "2g", 0, 0.5, 0.6407], ["Si", "1c", 0.5, 0.5, 0.5], ["Si", "1d", 0, 0, 0.5], ["Si", "2g", 0, 0.5, 0.8635]], "relaxed_in": "r²SCAN", "starting_structure": "a calculated one from the Alexandria database"}, "values": {"magnetic_order": "ferrimagnetic", "kind_of_order_is_decided_in_this_method": true, "net_moment_μB_per_formula_unit": 0.59, "magnetisation_T": 0.044, "site_moments_μB": {"Zr": [0.04, -0.01, -0.08], "Fe": [2.09, -0.84]}, "spin_polarisation_at_fermi_level_percent": -4, "with_spin_orbit": {"sizes_of_spin_moments_μB": {"Fe": {"from": 0.84, "to": 2.09}}, "net_spin_moment_μB_per_formula_unit": 0.6}, "without_it_on_the_same_k_points": {"sizes_of_spin_moments_μB": {"Fe": {"from": 0.86, "to": 2.09}}, "net_spin_moment_μB_per_formula_unit": 0.59}, "list_of_orders": [{"order": "no moments", "energy_meV_per_magnetic_atom": 0}, {"order": "parallel spins (2.0 μB on Fe)", "energy_meV_per_magnetic_atom": 218}]}, "ground_state": {"method": "r²SCAN", "program": "dft", "energy_above_hull_meV_per_atom": 38}, "notes_on_the_results": {"notes": ["By their coarse meshes of k-points, the list's energies can be several meV off.", "The polarisation is averaged over about 0.1 eV, and is negative since it favours the minority spin.", "Spins are opposed in half of the Fe–Fe pairs at 3.82 Å and in all at 5.41 Å.", "This is the lowest state found from six collinear starts. The list's distances and energies, per Fe, are from rougher runs with fewer k-points, on the structure relaxed from parallel spins. With the two compared states relaxed and with the full k-points, this state lies 75 meV per Fe below parallel spins.", "In its magnetic order, a distortion shifts atoms by up to 0.05 Å, which is averaged out in the structure that is given."]}}